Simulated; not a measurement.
{"formula": "La2Ge3", "space_group": "P-1", "property": "relaxed structure and formation energy", "method": {"name": "r²SCAN", "program": "dft", "known_error": "On alloys and other crystals with few anions or none in our tests, it missed measured formation enthalpies by 0.05 eV per atom and volumes by 1.5% on average. Its competing phases and elements may have used any of our builds. Put on one zero, their energies agreed within 0.13 meV per atom in nine of ten, but about one magnetic run in fifty ended in another state."}, "notes": ["A learned potential took the relaxation's first steps, and DFT finished it. No distortion of lower symmetry was looked for, except any that an order of spins or orbitals brings, so the crystal may be unstable against one.", "The hull is built from a list of measured and predicted phases of these elements, in the same method. Most of those were relaxed by a learned potential and then loosely by DFT, which in a few left the potential's cell as it was.", "The states at the Fermi level are averaged over about 0.1 eV.", "A label such as La1 counts that element's sites, in the structure's order.", "The formation energy is relative to double hcp La and diamond Ge."], "structure": {"cell": {"a": 6.12, "b": 8.483, "c": 10.577, "alpha": 108.82, "beta": 96.87, "gamma": 99.42}, "sites": [["La", "2i", 0.0427, 0.2446, 0.4533], ["La", "2i", 0.1379, 0.2438, 0.8717], ["La", "2i", 0.3202, 0.5449, 0.2452], ["La", "2i", 0.4337, 0.0738, 0.1679], ["Ge", "2i", 0.0624, 0.8307, 0.875], ["Ge", "2i", 0.1885, 0.5537, 0.7276], ["Ge", "2i", 0.2399, 0.9143, 0.3724], ["Ge", "2i", 0.3316, 0.6702, 0.9859], ["Ge", "2i", 0.349, 0.0897, 0.6262], ["Ge", "2i", 0.4307, 0.6336, 0.5599]], "relaxed_in": "r²SCAN", "before_relaxation": {"source": "a guess, made by putting other elements into another crystal's structure, and relaxing or resizing it with learned potentials", "space_group": "P-1", "cell": {"a": 6.144, "b": 8.39, "c": 10.59, "alpha": 107.96, "beta": 97.35, "gamma": 99.66}, "sites": [["La", "2i", 0.0442, 0.2467, 0.4536], ["La", "2i", 0.1417, 0.2481, 0.8716], ["La", "2i", 0.3239, 0.5477, 0.2494], ["La", "2i", 0.4291, 0.0726, 0.1673], ["Ge", "2i", 0.0638, 0.833, 0.8781], ["Ge", "2i", 0.1843, 0.5515, 0.7304], ["Ge", "2i", 0.242, 0.9182, 0.3747], ["Ge", "2i", 0.3343, 0.6732, 0.9877], ["Ge", "2i", 0.3464, 0.0872, 0.6264], ["Ge", "2i", 0.4246, 0.6289, 0.562]]}}, "values": {"formation_energy_eV_per_atom": -0.858, "energy_above_hull_meV_per_atom": 14, "cohesive_energy_eV_per_atom": 4.76, "band_gap_eV": 0.0, "states_at_fermi_level_per_eV_per_atom": 0.43, "unenhanced_sommerfeld_coefficient_mJ_per_K2_per_mol_of_atoms": 1.02, "density_g_per_cm3": 6.53, "volume_Å3_per_atom": 25.2, "magnetic_order": "none", "dimensions_of_bonding": 3, "is_polar": false, "nearest_neighbours_Å": {"Ge–Ge": 2.52, "La–Ge": 3.02}, "neighbours": {"La1": "10 Ge at 3.13 to 3.49 Å", "La2": "8 Ge at 3.02 to 3.47 Å and 5 La at 3.85 to 4.02 Å", "La3": "9 Ge at 3.13 to 3.67 Å and 4 La at 3.85 to 4.02 Å [1 more Ge at 4.20 Å]", "La4": "9 Ge at 3.05 to 3.42 Å and 7 La at 3.60 to 4.22 Å", "Ge1 and Ge4": "2 Ge at 2.57 to 2.69 Å (57 to 61° apart) and 7 La at 3.18 to 3.67 Å [more La from 4.20 Å]", "Ge2": "3 Ge (1 at 2.57, 1 at 2.62 and 1 at 2.66 Å) and 6 La at 3.13 to 3.43 Å", "Ge3 and Ge5": "2 Ge at 2.52 to 2.56 Å (88 to 92° apart) and 5 La at 3.02 to 3.21 Å", "Ge6": "2 Ge at 2.55 and 2.62 Å (106° apart) and 6 La at 3.05 to 3.49 Å"}, "lowest_mixture_of_other_formulas": [{"formula": "La3Ge5", "space_group": "Fdd2", "share_of_atoms": 0.8, "formation_energy_eV_per_atom": -0.855, "structure_is_from": "the Materials Project"}, {"formula": "LaGe", "space_group": "Cmcm", "share_of_atoms": 0.2, "formation_energy_eV_per_atom": -0.942, "structure_is_from": "the Materials Project"}], "energy_above_that_mixture_meV_per_atom": 14}, "notes_on_the_results": {"notes": ["Learned potentials relaxed some other structures of this formula and put them higher, and DFT didn't calculate them, so one may still be lower. The nearest is in space group Imm2, and is estimated to lie about 40 meV per atom higher.", "The relaxed crystal is itself among the listed phases, one built by analogy with a form of La₂Sn₃.", "No lower state came from starting with parallel or opposed spins."]}, "run_times": {"relaxation_and_ground_state": ["The learned potential PET-MAD, first guess at the structure, which DFT may not use (20 atoms): 16 s on 4 vCPUs (AMD EPYC).", "r²SCAN single point, 13 runs (20 atoms): from 18 s to 79 s (both of those: 72 k-points, spin-polarised, light settings) on 16 vCPUs, summing to 11 min.", "r²SCAN relaxation (20 atoms, 96 k-points, 5 steps): 65 s on 16 vCPUs (Intel Xeon).", "r²SCAN single point with band energies (20 atoms, 96 k-points, bands at 280 k-points): 3.8 min on 16 vCPUs (Intel Xeon).", "Together these used 4.3 vCPU-hours."]}}